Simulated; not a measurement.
{"formula": "FrLiPo", "space_group": "P4/nmm", "property": "lattice thermal conductivity", "of": {"temperature_K": 300}, "method": {"name": "the phonons' Boltzmann equation with three-phonon, four-phonon and isotope scattering, and wave-like tunnelling between branches, on forces from r²SCAN+rVV10", "program": "The DFT code, phono3py 4.13 and FourPhonon 1.3, with our own scripts for the force constants", "known_error": "In our test of r²SCAN near 300 K on 7 crystals with such strongly damped phonons, it was typically a factor of 1.4 from the measured value, and mostly too low."}, "notes": ["The crystal is taken as perfectly ordered, and any mixing of its elements on one kind of site, as in a solid solution, would usually lower the conductivity, and greatly if their masses differ widely.", "The conductivity is a mean over directions, for the perfect lattice as it is at 0 K, whether or not that survives to this temperature.", "The force constants were fitted to the forces in 108 randomly displaced supercells, with Born charges found by perturbation theory with r²SCAN.", "The strongest bonds set the cubic forces' share, which says little of a loosely held atom.", "The carriers' medians are weighted by the heat that each mode carries, and that of the free path needn't be the product of the other two. These medians follow whichever modes still carry the heat, so more scattering can raise them.", "The carriers' speed along a direction is only its part that way, and the figures that name no direction are of the mean.", "Branches are counted from the lowest at each wavevector.", "The phonons' mesh has 2,025 wavevectors, and a listed mode's share of the heat is that of all its equivalent wavevectors together. The modes nearest Γ also stand for the longer waves that the mesh misses, so their shares, and those of the lowest frequencies, depend on the mesh.", "Tunnelling between branches is in the conductivity, and is left out of the shares of the heat and of the medians.", "Fr and Po are each taken as one isotope, and the defects that radioactive decay leaves in a real crystal, which lower its conductivity, are left out.", "Wavevectors q are in the reciprocal axes of the conventional cell.", "The vibrations are calculated without spin–orbit coupling, which can shift them with such heavy atoms.", "The remaining notes are on the crystal's structure and ground state.", "Nearly all the compounds of Fr and Po from which the hull is built are copies of like elements' compounds, so a missing competing phase is likelier than usual.", "Without spin–orbit coupling, the gap in r²SCAN+rVV10 of a compound of Pb, Bi or Po can be far wider than the real one, as it is in PbTe and Bi₂Te₃.", "With spin–orbit coupling a gap in r²SCAN+rVV10 is usually too narrow, so it needn't be nearer the real one than the gap without."], "caution": "Some of these results are doubtful; see the notes after them.", "structure": {"origin_choice": 2, "cell": {"a": 5.168, "c": 8.56}, "sites": [["Fr", "2c", 0.25, 0.25, 0.3452], ["Li", "2a", 0.75, 0.25, 0], ["Po", "2c", 0.25, 0.25, 0.827]], "relaxed_in": "r²SCAN+rVV10", "starting_structure": "a guess, made by putting other elements into another crystal's structure, with its cell estimated from like compounds, by learned potentials and a fit to DFT's volumes"}, "values": {"conductivity_W_per_m_K": 0.83, "conductivity_by_axis_W_per_m_K": {"a": 1.0, "b": 1.0, "c": 0.49}, "isotopically_pure_conductivity_W_per_m_K": 0.83, "conductivity_in_100_nm_grains_W_per_m_K": 0.66, "conductivity_by_axis_within_one_100_nm_grain_W_per_m_K": {"a": 0.81, "b": 0.81, "c": 0.36}, "frequency_below_which_heat_is_carried_in_100_nm_grains_cm-1": {"50%": 27, "90%": 57}, "percent_of_heat_by_the_lowest_three_branches_in_100_nm_grains": 72, "lattice_thermal_diffusivity_mm2_per_s": 0.8, "isochoric_heat_capacity_MJ_per_m3_K": 1.04, "heat_carriers": {"median_free_path_nm": 14, "median_speed_km_per_s": 1.1, "median_lifetime_ps": 12, "percent_of_heat_capacity_that_carries_half_the_heat": 2.3}, "heat_carriers_along_the_best_direction": {"median_speed_km_per_s": 0.9, "median_lifetime_ps": 12, "percent_of_heat_capacity_that_carries_half_the_heat": 1.5}, "heat_carriers_along_the_worst_direction": {"median_speed_km_per_s": 0.67, "median_lifetime_ps": 14, "percent_of_heat_capacity_that_carries_half_the_heat": 0.66}, "frequency_below_which_heat_is_carried_cm-1": {"50%": 24, "90%": 55}, "percent_of_heat_by_frequency_cm-1": {"0 to 10": 18, "10 to 20": 22, "20 to 30": 25, "30 to 40": 16, "40 to 50": 6, "50 to 60": 8, "over 60": 5}, "percent_of_heat_by_branch": {"1": 28, "2": 25, "3": 25, "4": 2, "5": 3, "6": 4, "7 to 18": 13}, "modes_that_carry_the_most_heat": [{"branch": 3, "at": "q = (1/15, 0, 0)", "equivalent_wavevectors": 4, "frequency_cm-1": 9, "speed_km_per_s": 2.1, "lifetime_ps": 86, "percent_of_heat": 3.2}, {"branch": 3, "at": "q = (1/15, 0, 1/9)", "equivalent_wavevectors": 8, "frequency_cm-1": 12, "speed_km_per_s": 1.9, "lifetime_ps": 47, "percent_of_heat": 2.5}, {"branch": 3, "at": "q = (0, 0, 1/9)", "equivalent_wavevectors": 2, "frequency_cm-1": 9, "speed_km_per_s": 2.0, "lifetime_ps": 120, "percent_of_heat": 2.1}, {"branch": 1, "at": "q = (1/15, 0, 1/9)", "equivalent_wavevectors": 8, "frequency_cm-1": 7, "speed_km_per_s": 1.1, "lifetime_ps": 110, "percent_of_heat": 2.0}, {"branch": 2, "at": "q = (1/15, 0, 1/9)", "equivalent_wavevectors": 8, "frequency_cm-1": 8, "speed_km_per_s": 1.5, "lifetime_ps": 52, "percent_of_heat": 1.7}, {"branch": 2, "at": "q = (1/15, 0, 0)", "equivalent_wavevectors": 4, "frequency_cm-1": 7, "speed_km_per_s": 1.6, "lifetime_ps": 64, "percent_of_heat": 1.4}, {"branch": 3, "at": "q = (2/15, 1/15, 1/9)", "equivalent_wavevectors": 16, "frequency_cm-1": 23, "speed_km_per_s": 2.1, "lifetime_ps": 14, "percent_of_heat": 1.3}, {"branch": 2, "at": "q = (1/15, 1/15, 1/9)", "equivalent_wavevectors": 8, "frequency_cm-1": 9, "speed_km_per_s": 1.2, "lifetime_ps": 61, "percent_of_heat": 1.2}], "heat_capacity_weighted_anharmonic_linewidth_percent_of_frequency": 4.5, "cubic_forces_at_classical_thermal_displacements_percent_of_harmonic": 26, "four_phonon_percent_of_heat_carrying_phonons_scattering": 14, "tunnelling_percent_of_conductivity": 6}, "ground_state": {"method": "r²SCAN+rVV10", "program": "dft", "energy_above_hull_meV_per_atom": 0, "magnetic_order": "none"}, "notes_on_the_results": {"notes": ["The conductivity would be 19% higher without four-phonon scattering, and 1% lower in the relaxation-time approximation.", "Our own correction for the longest sound waves, which phono3py's mesh samples poorly, gives 7% of the conductivity.", "The grains' walls are taken to scatter every phonon. The conductivity in grains includes 0.05 W/(m K) of tunnelling, which was calculated again with the walls' scattering added to the modes' widths. The values by axis within one grain include tunnelling.", "Tunnelling isn't calculated again for the mean values without four-phonon scattering and with one isotope of each element, but is held at 0.05 W/(m K).", "By the fitted force constants, the lowest optical mode at Γ is 36 cm⁻¹, moving the atoms mostly perpendicular to c, with 78% of its kinetic energy on Fr and 22% on Po; and the lowest mode of the waves that double the cell, at Z, is 12 cm⁻¹, moving the atoms mostly perpendicular to c, with 54% of its kinetic energy on Po and 44% on Fr. Under 40 cm⁻¹ the fit can be off by tens of cm⁻¹, and can hide a weak instability. A mode can be low because its atoms are heavy, so these shares needn't show which atom is held most loosely.", "At 300 K its phonons are strongly damped. Heat then also shifts their frequencies, which is left out, and can change the value by a third or more.", "A separate calculation of its harmonic spectrum, by frozen waves, found no imaginary mode at its own wavevectors."]}, "run_times": {"this_property": ["Drawing of randomly displaced supercells: 1 s on 4 vCPUs (AMD EPYC).", "r²SCAN+rVV10 single point, 68 runs: from 29 s to 2.7 min (both of those: 30 atoms, 2×2×2 k-mesh) on 16 vCPUs, summing to 63 min.", "r²SCAN+rVV10 single point, 44 runs: from 90 s (18 atoms, 12 k-points) to 3.7 min (24 atoms, 2×2×2 k-mesh) on 4 vCPUs (Intel Xeon), summing to 1.8 h.", "r²SCAN DFPT permittivity and Born charges with their ground state (6 atoms, 64 k-points, 64-point k-mesh for the field's response in a reduced basis, 672-point k-mesh for the sum of the electric susceptibility): 3.3 min on 4 vCPUs (Intel Xeon).", "phono3py and FourPhonon, phonon Boltzmann transport with three-phonon scattering and randomly sampled four-phonon processes, after a fit of force constants to given forces (6 atoms, 2,025 three-phonon q-points): 3.0 min on 16 vCPUs (AMD EPYC).", "Together these used 25 vCPU-hours."]}}